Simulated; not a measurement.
{"formula": "Mg2Si", "space_group": "Fm-3m", "property": "relaxed structure and ground state", "method": {"name": "PBEsol", "program": "dft", "in_general": "The crystal is relaxed with density functional theory in a plane-wave PAW code, using PBEsol, a GGA functional, with spin. DFT starts from a learned potential's guess (PET-MAD or PET-OMat) where that lies near the starting structure, and from the starting structure too where the guess goes far. A few collinear magnetic orders are tried wherever a moment survives, and the relaxation keeps the starting symmetry unless such an order lowers it. All this is at 0 K, for perfectly ordered crystals, without zero-point energy, spin–orbit coupling, a Hubbard U or long-range dispersion forces."}, "structure": {"cell": {"a": 6.324}, "sites": [["Mg", "8c", 0.25, 0.25, 0.25], ["Si", "4a", 0, 0, 0]], "relaxed_in": "PBEsol", "starting_structure": "a measured one from the Crystallography Open Database", "before_relaxation": {"space_group": "Fm-3m", "cell": {"a": 6.35}, "sites": [["Mg", "8c", 0.25, 0.25, 0.25], ["Si", "4a", 0, 0, 0]]}}, "values": {"volume_Å3_per_atom": 21.08, "density_g_per_cm3": 2.01, "formation_energy_eV_per_atom": -0.156, "band_gap_eV": 0.11, "least_direct_gap_eV": 1.88, "magnetic_order": "none"}, "measured": ["Measured at an unlisted temperature: a = 6.350 Å (Zeitschrift für Metallkunde 66, 605, 1975; COD 1537740). The relaxed volume is 1.2% smaller."], "notes_on_the_results": {"notes": ["Relaxed Mg₂Si: space group Fm-3m, 3 atoms in the primitive cell, 21.08 Å³ per atom, 2.01 g/cm³", "Neighbours: Mg has 4 Si at 2.74 Å and 6 Mg at 3.16 Å. Si has 8 Mg at 2.74 Å [cube].", "Formation energy: −0.156 eV per atom, from hcp Mg (space group P6_3/mmc) and Si (space group Fd-3m).", "Magnetism: no moments survive from a start with parallel spins.", "Band gap (PBEsol): 0.11 eV, indirect, from Γ to X. The least direct gap is 1.88 eV, at Γ."]}, "run_times": {"this_calculation": ["PBEsol single point, 4 runs (3 atoms): from 1 s (5×5×5 k-mesh, spin-polarised) to 3 s (6×6×6 k-mesh, light settings) on 4 vCPUs (Intel Xeon), summing to 6 s.", "PBEsol relaxation (3 atoms, 7×7×7 k-mesh, 3 steps): 2 s on 4 vCPUs (Intel Xeon).", "PBEsol single point with band energies, 3 runs (3 atoms, 7×7×7 k-mesh): from 1 s (bands at 73 k-points) to 1 s (bands at 11 k-points) on 4 vCPUs (Intel Xeon), summing to 3 s.", "Together these used 44 vCPU-seconds."]}}